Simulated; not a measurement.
{"formula": "NiPd4Pt3", "space_group": "I4/mmm", "property": "magnetic moments under pressure", "method": {"name": "r²SCAN, from cells of slightly less and more volume with the shape and atoms relaxed, at 0 K", "program": "dft", "known_error": "In our tests of r²SCAN on three strongly magnetic metals, the net moment's fall with pressure was within 12% of the measured one in two of them, but three times too small in YFe₂, and in 29 crystals whose d ln m/d ln V was 1 or more, another meta-GGA found no magnetic order in half, and typically differed by a factor of two in the rest."}, "notes": ["The values leave out spin–orbit coupling.", "The remaining notes are on the crystal's structure and ground state.", "r²SCAN can give a metal moments that are too large, or that the real one lacks, and can choose the wrong order."], "caution": "Some of these results are doubtful; see the notes after them.", "structure": {"cell": {"a": 3.876, "c": 15.6}, "sites": [["Ni", "2a", 0, 0, 0], ["Pd", "8g", 0, 0.5, 0.1207], ["Pt", "2b", 0, 0, 0.5], ["Pt", "4e", 0, 0, 0.252]], "relaxed_in": "r²SCAN", "starting_structure": "a calculated one from the Alexandria database"}, "values": {"log_moment_slope_with_log_volume": 1.59, "hydrostatic_bulk_modulus_GPa": 211}, "ground_state": {"method": "r²SCAN", "program": "dft", "energy_above_hull_meV_per_atom": 35, "magnetic_order": "ferromagnetic", "kind_of_order_is_decided_in_this_method": false}, "notes_on_the_results": {"notes": ["With 2% less and more volume (steps of 0.02 in ln V), and the shape and atoms relaxed, in the same magnetic order, the pressure changes by +4.54 and −3.91 GPa, which is a bulk modulus of 211 GPa. Each 1% of volume changes a by 0.30% and c by 0.40%.", "The integral of the spin density's size, which is 0.39 μB per atom, changes by −3.01% when squeezed and by +3.36% when stretched, so d ln m/d ln V is 1.59. The net moment changes by −0.084 and +0.092 μB per formula unit.", "Its elastic constants didn't settle whether the structure is mechanically stable, and these results are for it with its symmetry kept.", "The remaining notes are on the crystal's structure and ground state.", "The magnetic order is undecided, since an order that lay near or below parallel spins in rougher runs has no final run on this structure.", "A distortion to a lower symmetry strains the crystal by up to 0.4% and shifts atoms by up to 0.02 Å, which is averaged out in the structure that is given."]}, "run_times": {"this_property": ["r²SCAN relaxation in a fixed cell, 11 runs (32 atoms, 200 k-points, spin-polarised): from 6.1 min (5 steps) to 12 min (6 steps) on 16 vCPUs, summing to 95 min."]}}